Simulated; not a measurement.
{"formula": "CdGeAs2", "space_group": "I-42d", "property": "surface energy and band edges", "of": {"face": "(1 1 0)", "termination": "As, with CdGe at 0.12 Å beneath it as cut"}, "method": {"name": "r²SCAN+rVV10 on a slab, with HSE06 for the band edges that are marked so", "program": "dft", "known_error": "In our tests on ten faces, ionisation energies were on average 0.4 eV off in HSE06 and 0.8 in r²SCAN, and up to 1.1 and 1.7 too low (MgO), and seven faces' affinities 0.3 and 0.4 eV off on average, and up to 0.9 and 1.2; the surface energy is untested."}, "notes": ["The cut breaks 4.2 Cd–As (2.63 Å) and 4.2 Ge–As (2.44 Å) bonds per nm², for the two new faces together.", "The slab is bare and stoichiometric. A learned potential (PET-OMat) chose its cut and starting positions, from which r²SCAN+rVV10 relaxed it, with its middle held. A reconstruction may have been missed."], "caution": "The crystal's structure or ground state is in some doubt; see the notes after the results.", "structure": {"cell": {"a": 5.956, "c": 11.243}, "sites": [["Cd", "4a", 0, 0, 0], ["Ge", "4b", 0, 0, 0.5], ["As", "8d", 0.2784, 0.25, 0.125]], "relaxed_in": "r²SCAN+rVV10", "starting_structure": "a calculated one from the Materials Project", "slab": {"atoms": 40, "thickness_A": 21.1, "surface_cell": {"a": 7.02, "b": 7.02, "gamma": 106.3}}}, "values": {"surface_energy_J_per_m2": 0.7, "ionisation_energy_eV": 4.97, "electron_affinity_eV": 4.81, "ionisation_energy_hse06_eV": 5.1, "electron_affinity_hse06_eV": 4.58, "gap_at_face_eV": 0.16, "tensile_surface_stress_averaged_over_directions_N_per_m": 0.9, "outer_atoms_move_out_from_slab_middle_A": {"As": 0.38}}, "ground_state": {"method": "r²SCAN+rVV10", "program": "dft", "energy_above_hull_meV_per_atom": 0, "magnetic_order": "none"}, "notes_on_the_results": {"notes": ["The remaining notes are on the crystal's structure and ground state.", "In r²SCAN+rVV10, a gap as narrow as this crystal's is often half the real one, or less."]}, "run_times": {"this_property": ["The learned potential PET-OMat, first guess at the structure, which DFT may not use (8 atoms): 10 s on 4 vCPUs (AMD EPYC).", "The learned potential PET-OMat, screening and relaxations of candidate slabs, 3 runs (at most 128 atoms): from 58 s (1 face) to 4.1 min (13 faces) on 16 vCPUs, summing to 6.8 min.", "r²SCAN+rVV10 relaxation in a fixed cell, 7 runs (cell with vacuum): from 3.1 min (24 atoms, 16 k-points, 5 steps) to 57 min (48 atoms, 12 k-points, 25 steps) on 16 vCPUs, summing to 2.5 h.", "r²SCAN+rVV10 single point, 18 runs: from 49 s (16 atoms, 90 k-points) to 9.0 min (64 atoms, 16 k-points, cell with vacuum) on 16 vCPUs, summing to 53 min.", "r²SCAN+rVV10 single point, 5 runs: from 24 s (8 atoms, 128 k-points) to 83 s (24 atoms, 9 k-points, cell with vacuum) on 4 vCPUs (AMD EPYC), summing to 4.7 min.", "r²SCAN+rVV10 single point, 2 runs (64 atoms, cell with vacuum): 17 min (40 k-points) and 17 min (49 k-points) on 32 vCPUs.", "r²SCAN+rVV10 single point with band energies, 3 runs (cell with vacuum): from 3.0 min (40 atoms, 16 k-points, bands at 20 k-points) to 13 min (64 atoms, 12 k-points, bands at 17 k-points) on 16 vCPUs (AMD EPYC), summing to 24 min.", "r²SCAN+rVV10 single point with band energies, 2 runs (8 atoms, bands at 1 k-point): 31 s (75 k-points) and 33 s (5×5×5 k-mesh) on 4 vCPUs (AMD EPYC).", "HSE06 single point, 2 runs: 37 s (8 atoms, 75 k-points) and 3.8 min (24 atoms, 9 k-points, cell with vacuum) on 16 vCPUs (AMD EPYC).", "HSE06 single point, 2 runs (48 atoms, 6 k-points, cell with vacuum): 21 to 54 min each on 32 vCPUs (AMD EPYC).", "HSE06 single point with band energies (8 atoms, 75 k-points, bands at 3 k-points): 52 s on 16 vCPUs (AMD EPYC).", "Together these used 123 vCPU-hours.", "These runs were for 6 cuts of its faces together."]}}